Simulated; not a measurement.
{"fragment": "CH3C(CH2)(CH3)NH2", "formula": "C4H10N", "face": "β-Mo₂N(001)", "about": "Part of a network of reactions for the thermal atomic layer deposition of Mo2N on itself. The slab was cut from the crystal at rev-vdW-DF2's lattice (a = 4.244, c = 7.987 Å), and is 10.3 Å thick, with its lowest 67% of atoms held and Mo and N outermost. In rev-vdW-DF2 it had the lowest surface energy of 12 endings with the film's own formula, of 8 low-index faces that aren't polar, each in its smallest cell. In rev-vdW-DF2's tests of this slab with Cl, CO and an adatom, a finer k-mesh than the energies' moved an energy of adsorption by up to 0.03 eV (1.3%), a wider cell (where the site was the same) by 0.01 eV (0.4%), and more held layers by 0.01 eV (0.6%), where the percentages are of those energies' mean size. In rev-vdW-DF2 3.5% of the bulk crystal's phonon modes are imaginary, down to 125i cm⁻¹, so it may distort, though this slab didn't. By that functional's static energies this ending would take up more N wherever the film is stable, so a lone fragment here binds to a face that would probably be partly covered. Vibrations are taken on a rigid slab, so by the reduced mass the stretch of a bond to one of its N, other than H's, can be a quarter or more too low. The film is taken to be this form of the crystal, though it may grow in another, or be amorphous.", "method": "Plane-wave PAW DFT. rev-vdW-DF2 made the structures and vibrations, from starts that learned potentials proposed, and r²SCAN+rVV10, optB88-vdW and RPBE are single points on those structures. optB88-vdW is close kin to rev-vdW-DF2, so their agreement shows little, and RPBE has no dispersion, so it binds large fragments too weakly. A star marks what is adsorbed. Each fragment is alone in its cell on a clean face, where a film that grows is crowded and rough. Energies are electronic, with no zero-point energy unless they say so. The slab is Mo72N36, with its lowest 72 atoms held, in a cell of 1.08 nm² by 27.5 Å, with a dipole correction. Its k-mesh is 2×2 shifted for structures and 3×3 shifted for energies, which are extrapolated from a Gaussian smearing of 0.2 eV. Each energy had a search for lower electronic states. rev-vdW-DF2's also tested for a magnet, and the other methods have spin only where it found one. Free molecules and solids were relaxed in rev-vdW-DF2 too, in cells and meshes of their own, and each method has one cutoff for them and the slab. Atoms count as bonded within 1.22 times the sum of their covalent radii plus 0.1 Å, and hollows of different stacking aren't told apart. Wavenumbers are with the slab held still, so by the reduced mass the stretch of a bond to one of its atoms is too low, by up to about half where that atom is much the lighter.", "search": "The learned potential PET-MAD relaxed 112 starts, which were made by docking it at random sites. It then tried 96 changes to the lowest. Another learned potential relaxed 144 more starts. DFT relaxed 5 of the proposed structures.", "known_errors": ["Against 9 binding energies of H, O and small molecules on Ru, Rh and Ir, derived from measurements, the mean absolute error was 0.33 eV (29% of the mean size) in rev-vdW-DF2, 0.49 (43%) in r²SCAN+rVV10, 0.33 (29%) in optB88-vdW and 0.29 (25%) in RPBE. In rev-vdW-DF2, all of them were too strong. RPBE's error is mostly that of NH₃ and two alkanes, which it binds too weakly or not at all. In rev-vdW-DF2, 7 differences between them of over 0.2 eV (0.61 on average) were 25% off, and 100% had the right sign. So rev-vdW-DF2 missed our pass mark (0.2 eV and 25%, with differences under 50% off and 85% right in sign). Trends between faces are barely tested. No measured case had a halogen, a precursor or a large ligand, or was on Mo or a compound.", "A random 75 early fragments were searched again, about three times as hard and from another seed. In rev-vdW-DF2 that found a state over 0.1 eV lower (3% of a mean formation energy) in 6 of them, by at most 0.8 eV. The larger ones among them had had about 50 to 65 starts on PET-MAD, where later ones have 112."], "first_starts_that_became_something_else_on_PET-MAD": {"CH3C(CH2)CH3* + NH2*": 6}, "formation_energy_eV": {"reaction": "4 CH4(g) + NH3(g) → CH3C(CH2)(CH3)NH2* + 4.5 H2(g)", "rev-vdW-DF2": 1.28, "r²SCAN+rVV10": 1.44, "optB88-vdW": 1.21, "RPBE": 3.25, "range": "2.04 eV, 114% of their mean size (0.23 eV without RPBE)", "signs": "agree"}, "in_rev-vdW-DF2": {"bonded": "C to 1 Mo; N to 1 Mo", "bonds_to_the_slab_Å": {"C1–Mo(s)": [2.24], "N13–Mo(s)": [2.25]}, "own_bonds_Å": {"C1–C4": 1.54, "C4–C5": 1.52, "C4–C9": 1.54, "C4–N13": 1.52}, "bader_charge_e": -0.38, "bader_charges_e": {"C1": -0.28, "C4": 0.3, "C5": -0.0, "C9": 0.02, "N13": -1.0}, "work_function_eV": {"clean": 4.15, "with_it": 3.49}, "d_band_centre_of_the_bonded_atoms_when_clean_eV": -0.3, "largest_move_of_a_slab_atom_Å": 0.11, "wavenumbers_cm-1": "73 85 128 148 217 232 247 294 343 379 408 520 550 592 656 735 859 887 924 969 1015 1027 1082 1103 1151 1213 1291 1321 1358 1384 1412 1423 1439 1447 1558 2804 2875 2923 2947 2956 2987 3010 3017 3304 3368", "poses_and_their_eV_above_it_on_the_structures_mesh": [["C to 1 Mo; N to 1 Mo", 0.0], ["C to 2 Mo; H to 1 Mo; N to 1 Mo", 0.07], ["C to 2 Mo; H to 1 Mo; N to 1 Mo", 0.11]], "structure_Å": "C1 0.00 0.00 1.96; H2 0.56 -0.86 2.37; H3 -1.06 -0.18 2.22; C4 0.47 1.26 2.70; C5 1.99 1.38 2.73; H6 2.38 1.41 1.70; H7 2.43 0.51 3.24; H8 2.32 2.30 3.26; C9 -0.06 1.26 4.15; H10 -1.16 1.22 4.15; H11 0.31 0.38 4.68; H12 0.27 2.16 4.70; N13 -0.08 2.51 2.02; H14 -1.08 2.55 2.21; H15 0.32 3.34 2.47; Mo(s) -0.01 -0.20 -0.27; Mo(s) -0.02 2.75 -0.21"}, "run_times": ["a search for a fragment's poses with the learned potential PET-MAD (123 atoms): 1,000 s on 16 vCPUs (AMD EPYC).", "relaxations with a learned potential, and not DFT (123 atoms): 32 s on one shared H100.", "rev-vdW-DF2 relaxation of a slab, 6 runs (108 to 123 atoms): 56 to 613 s each on 16 vCPUs (AMD EPYC, Intel Xeon).", "rev-vdW-DF2 single point on a slab, with a search for lower electronic states, 3 runs (108 to 123 atoms): 31 to 1,487 s each on 16 vCPUs (AMD EPYC, Intel Xeon).", "r²SCAN+rVV10 single point on a slab, with a search for lower electronic states, 2 runs (108 to 123 atoms): 227 to 262 s each on 16 vCPUs (AMD EPYC).", "optB88-vdW single point on a slab, with a search for lower electronic states, 2 runs (108 to 123 atoms): 95 to 149 s each on 16 vCPUs (AMD EPYC, Intel Xeon).", "RPBE single point on a slab, with a search for lower electronic states, 2 runs (108 to 123 atoms): 82 to 122 s each on 16 vCPUs (AMD EPYC, Intel Xeon).", "rev-vdW-DF2 force constants of an adsorbate by finite differences in the DFT code, 3 runs (123 atoms): 895 to 2,281 s each on 16 vCPUs (AMD EPYC, Intel Xeon)."]}